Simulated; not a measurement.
{"formula": "C20H30Se", "space_group": "C2", "property": "effective masses", "method": {"name": "r²SCAN+rVV10 without spin–orbit coupling or phonons, as the bare bands' conductivity masses, averaged over each edge's carriers at 300 K", "program": "The DFT code and BoltzTraP2 26.3.1"}, "notes": ["A carrier's mass is the harmonic mean over directions.", "The distance to the next band is the least at one k-point, among the states within 0.1 eV of the edge.", "A density-of-states mass gives the effective density of states at 300 K, and can lie under the conductivity mass where a band isn't parabolic.", "Values are capped at 50 mₑ. A heavier mass is only rough, and the interpolation's noise can make it far too light.", "Coordinates of k are in the reciprocal axes of the conventional cell.", "The remaining notes are on the crystal's structure and ground state.", "In a crystal of molecules, the gap in r²SCAN+rVV10 was typically 35 to 45% narrower than by G₀W₀ in our tests."], "caution": "Some of these results are doubtful; see the notes after them.", "values": {"electron_mass_mₑ": 2.2, "electron_masses_by_direction_mₑ": {"along a": 1.2, "along b": 2.0, "normal to the ab plane": "over 50"}, "electron_density_of_states_mass_mₑ": 5.6, "effective_density_of_conduction_states_at_300_K_per_cm3": 3.3e+20, "conduction_bottom_at": "zone-boundary point k = (0.5, 0.5, 0)", "distance_to_the_next_conduction_band_eV": 0.16, "hole_mass_mₑ": "over 50", "hole_masses_by_direction_mₑ": {"along a": 32, "along b": "over 50", "normal to the ab plane": "over 50"}, "hole_density_of_states_mass_mₑ": 15, "effective_density_of_valence_states_at_300_K_per_cm3": 1.4e+21, "valence_top_at": "zone-boundary point k = (0, 0, 0.5)", "distance_to_the_next_valence_band_eV": 0.27}, "structure": {"cell": {"a": 11.121, "b": 6.768, "c": 12.137, "beta": 109.61}, "sites": [["C", "4c", 0.1014, 0, 0.3232], ["C", "4c", 0.1034, 0.4562, 0.7297], ["C", "4c", 0.1295, 0.0392, -0.0014], ["C", "4c", 0.1751, 0.756, 0.137], ["C", "4c", 0.1764, 0.3369, 0.663], ["C", "4c", 0.1876, 0.9476, 0.1149], ["C", "4c", 0.1973, 0.6748, 0.5747], ["C", "4c", 0.23, 0.5719, 0.7851], ["C", "4c", 0.2394, 0.0252, 0.3296], ["C", "4c", 0.2454, 0.6745, 0.2566], ["H", "4c", 0.0271, 0.546, 0.6713], ["H", "4c", 0.0497, 0.1385, 0.2956], ["H", "4c", 0.0511, 0.8851, 0.2622], ["H", "4c", 0.0677, 0.3769, 0.7907], ["H", "4c", 0.0816, 0.932, 0.9308], ["H", "4c", 0.097, 0.9632, 0.4096], ["H", "4c", 0.101, 0.715, 0.5707], ["H", "4c", 0.1173, 0.6567, 0.0695], ["H", "4c", 0.1226, 0.2801, 0.5759], ["H", "4c", 0.178, 0.6065, 0.2938], ["H", "4c", 0.192, 0.6169, 0.489], ["H", "4c", 0.1986, 0.1234, 0.9717], ["H", "4c", 0.191, 0.0544, 0.75], ["H", "4c", 0.2271, 0.7269, 0.8093], ["H", "4c", 0.254, 0.8104, 0.5892], ["Se", "2a", 0, 0.2382, 0]], "relaxed_in": "r²SCAN+rVV10", "starting_structure": "a measured one from the Crystallography Open Database"}, "ground_state": {"method": "r²SCAN+rVV10", "program": "dft", "energy_above_hull_meV_per_atom": 139, "magnetic_order": "none"}, "notes_on_the_results": {"notes": ["Electrons, whose edge lies at the zone-boundary point k = (0.5, 0.5, 0): 1.20 mₑ along a, 1.99 along b and 130 normal to the ab plane, with a harmonic mean of 2.23. Their density-of-states mass, with all bands and valleys, is 5.58 mₑ. At the edge's own wavevector, the next band lies 0.48 eV higher. Among the states within 0.1 eV of the edge, that vertical distance falls to about 0.16 eV.", "Holes, whose edge lies at the zone-boundary point k = (0, 0, 0.5): 31.6 mₑ along a, 79 along b and 560 normal to the ab plane, with a harmonic mean of 65. Their density-of-states mass, with all bands and valleys, is 14.9 mₑ. At the edge's own wavevector, the next band lies 0.28 eV lower. Among the states within 0.1 eV of the edge, that vertical distance falls to about 0.27 eV.", "The remaining notes are on the crystal's structure and ground state.", "Its volume ends 6% smaller than in the measured structure from which it began. The calculation leaves out thermal and zero-point expansion."], "on_the_method": {"known_error": "We have no test on crystals of molecules or on bands as narrow as its holes', whose masses depend strongly on the functional, and whose real carriers often hop as small polarons."}}, "run_times": {"this_property": ["r²SCAN+rVV10 single point with band energies, 5 runs (51 atoms, 24 k-points): from 17 s (bands at 40 k-points) to 84 s (bands at 320 k-points) on 16 vCPUs (AMD EPYC), summing to 4.5 min.", "BoltzTraP2, band interpolation and Boltzmann transport (51 atoms, 5 bands, 542 irreducible k-points): 4 s on 4 vCPUs (Intel Xeon).", "Together these used 72 vCPU-minutes."]}}